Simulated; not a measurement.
{"formula": "Zn2SnO4", "space_group": "Imma", "property": "point defect", "of": {"defect": "O vacancy", "site": ["O", "8h", 0, 0.0168, 0.2348]}, "method": {"name": "HSE06 supercell at one k-point, with the atoms held where r²SCAN left them after a search in PBEsol, and corrected for its size", "program": "VASP 6.6.1, with our DFT code for the band gap and the permittivities, and pydefect 0.10.1 for the correction", "known_error": "Seven anion vacancies' levels were 0.5 eV from measured ones on average."}, "notes": ["VASP then ran HSE06 on three of the defect's structures and on the perfect cell, with the atoms held. Those are the states that were stable in r²SCAN or might become so, and the hybrid hasn't tested any other charge. The valence-band top is the perfect cell's highest level, moved by r²SCAN's step from its k-point to the true top, and the gap of 2.8 eV is HSE06's by our DFT code. These values leave out spin–orbit coupling, which hardly changes the ground state's gap.", "The remaining notes are on the crystal's structure and ground state.", "The gap of an oxide of Zn, Cd, In or tetravalent Sn in r²SCAN is often half the real one."], "caution": "Some of these results are doubtful; see the notes after them.", "structure": {"cell": {"a": 5.996, "b": 6.236, "c": 8.672}, "sites": [["Zn", "4c", 0.25, 0.25, 0.25], ["Zn", "4e", 0, 0.25, 0.641], ["Sn", "4a", 0, 0, 0], ["O", "8h", 0, 0.0168, 0.2348], ["O", "8i", 0.2332, 0.25, 0.0008]], "relaxed_in": "r²SCAN", "starting_structure": "a calculated one from the Materials Project"}, "values": {"host_band_gap_eV": 2.82, "stable_charges": [2, 1, 0], "further_charges_may_be_stable": true, "transition_levels": [{"charges": "+2/+1", "above_valence_band_eV": 2.0, "below_conduction_band_eV": 0.82}, {"charges": "+1/0", "above_valence_band_eV": 2.04, "below_conduction_band_eV": 0.77}]}, "ground_state": {"method": "r²SCAN", "program": "our DFT code", "energy_above_hull_meV_per_atom": 19, "magnetic_order": "none"}, "notes_on_the_results": {"notes": ["Charges from +2 to 0 were calculated, in a supercell of 84 atoms whose images lie 10.5 Å apart. There, at one mean-value k-point, away from Γ, VASP relaxed eight defect structures with PBEsol, and then, with r²SCAN, the best at each charge that the defect held. A relaxation stops, often at its first step in the second functional, once it is predicted to gain under 4 meV more in the first or 8 meV in the second, and that gain is counted. One that runs out of steps may have up to 50 meV left. The size correction (after Kumagai and Oba) uses a static permittivity of 10.7 to 11.2 by axis. Of two sites it is on the one that is lowest at a charge of +2, by 0.81 eV in PBEsol. Its other charges were started only there, and on another site its levels may differ.", "As the Fermi level rises through the gap, the defect's charge goes from +2 to +1, then 0. (+2/+1) lies 2.00 eV above the valence-band top and 0.82 eV below the conduction-band bottom. (+1/0) lies 2.04 eV above the valence-band top and 0.77 eV below the conduction-band bottom. No negative state was found to be stable in the gap.", "Counting from the valence-band top, the study from r²SCAN's energies, in the same gap, has (+2/+1) at 1.94 eV; (+1/0) at 2.05 eV.", "At a charge of +2, its 3 nearest Zn (at first 1.98 to 2.09 Å away) move by 0.2 to 0.6 Å outwards, and its nearest Sn (at first 2.04 Å away) moves about 0.25 Å outwards. At a charge of +1, with one unpaired electron and 33% of the atoms' spin on one Sn, its 3 nearest Zn (at first 1.98 to 2.09 Å away) move by 0.1 to 0.5 Å outwards, and its nearest Sn (at first 2.04 Å away) moves about 0.05 Å inwards. At a charge of 0, its 3 nearest Zn (at first 1.98 to 2.09 Å away) move about 0.1 Å outwards, and its nearest Sn (at first 2.04 Å away) moves about 0.3 Å inwards.", "No run was made at a negative charge, since the search stops where PBEsol shows no level of the defect's own for more electrons, so such a state isn't ruled out.", "The charge +1 is stable by only 0.02 eV, which is within this method's error, so it may not be stable at all. HSE06 often makes so wide a gap too narrow, by a few tenths of an eV or, in the widest, by over 2 eV, so levels may lie further from one edge or both than is given, and one just inside the true gap may be missed.", "The remaining notes are on the crystal's structure and ground state.", "Learned potentials relaxed some other structures of this formula and put them higher, and DFT didn't calculate them, so one may still be lower."]}, "run_times": {"this_property": ["Our DFT code, r²SCAN single point (14 atoms, 4×4×4 k-mesh): 7 s on 4 vCPUs (AMD EPYC).", "Our DFT code, HSE06 single point (14 atoms, 4×4×4 k-mesh): 36 s on 16 vCPUs (AMD EPYC).", "Our DFT code, r²SCAN single point with band energies (14 atoms, 5×5×5 k-mesh, bands at 4 k-points): 9 s on 4 vCPUs (AMD EPYC).", "Our DFT code, r²SCAN DFPT Γ-point phonons, permittivity and Born charges with their ground state (14 atoms, 5×5×5 k-mesh, further k-points of its own for the field's response): 59 s on 16 vCPUs (AMD EPYC).", "pydefect, finite-size charge corrections, 9 runs: 2 to 3 s each on 4 vCPUs, summing to 23 s.", "Its runs, timed or not, include those on the perfect crystal, and the semilocal search for the defect's structures."]}}